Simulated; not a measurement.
{"formula": "LaPd2Sb2", "space_group": "P4/nmm", "property": "optical response and colour of a metal", "method": {"name": "r²SCAN", "program": "dft", "known_error": "In our tests on 21 metals, its reflectance near 633 nm missed the measured one by 4 percentage points in the median, but by 19 to 28 in copper, TiN and AuAl₂, and in an earlier test by 38 in VN."}, "notes": ["The spectrum is that of independent particles, without local fields or spin–orbit coupling. The free electrons' damping isn't calculated, but taken as 0.1 eV. The transitions between bands are smeared by 0.1 eV, and their lifetimes, which would smooth peaks and dips, are left out.", "A reflectance is a flat surface's at normal incidence, and the colour is that of its mirror reflection in daylight. They and ε are means over polarisations. The film is free-standing and has that mean ε, and the sunlight is AM1.5G. The sphere is far smaller than the wavelength, and a value for a range is a mean over photon energy.", "r²SCAN misplaces the f levels of La, so the transitions from or to them are unreliable.", "The lowest plasmon is taken as the first energy at which ε₁ rises through zero with an ε₂ under 2, or under 5 if that zero is sharp. The strongest peak of energy loss can lie far higher. Over 8 eV ε₁ often grazes zero, so the plasmon can be many eV wide, and another zero could have counted. Its energy hasn't been tested against measurement."], "caution": "The crystal's structure or ground state is in some doubt; see the notes after the results.", "structure": {"origin_choice": 2, "cell": {"a": 4.684, "c": 10.472}, "sites": [["La", "2c", 0.25, 0.25, 0.2416], ["Pd", "2a", 0.75, 0.25, 0], ["Pd", "2c", 0.25, 0.25, 0.624], ["Sb", "2b", 0.75, 0.25, 0.5], ["Sb", "2c", 0.25, 0.25, 0.8728]], "relaxed_in": "r²SCAN", "starting_structure": "a calculated one from the Materials Project"}, "values": {"unscreened_plasma_energy_of_free_electrons_eV": 3.89, "least_unscreened_plasma_energy_over_polarisations_eV": 3.2, "polarisation_of_plasmon_and_onset": "across c", "lowest_plasmon_eV": 11.82, "interband_onset_eV": null, "reflectance_percent": {"450 nm": 46, "550 nm": 49, "633 nm": 49, "650 nm": 49}, "permittivity_at_633_nm": {"ε1": 1.6, "ε2": 16}, "interband_ε2": {"0.5 eV": 63, "0.75 eV": 46, "1 eV": 27, "1.25 eV": 15, "1.5 eV": 13, "2 eV": 16, "3 eV": 10, "5 eV": 7.8}, "colour_CIELAB": {"L*": 75, "a*": -2, "b*": 3, "C*": 4}, "sunlight_absorbed_by_an_opaque_piece_percent": 45, "daylight_through_a_10_nm_film_percent": 28, "width_of_hyperbolic_range_eV": 0.0, "absorption_of_a_small_sphere_in_water_um2_per_um3": {"400 to 700 nm": 18, "700 to 1350 nm": 7.9}, "mean_interband_ε2_from_800_to_2500_nm": 31}, "ground_state": {"method": "r²SCAN", "program": "dft", "energy_above_hull_meV_per_atom": 0, "magnetic_order": "none"}, "notes_on_the_results": {"notes": ["The free electrons' plasma energy is 3.89 eV (4.2 across c and 3.2 along c). The plasmon is given for light polarised across c, where the crystal conducts best. That polarisation's ε₁ first rises through zero at 1.62 eV, but with an ε₂ of 15 that is too damped to count as a plasmon. The lowest zero that is sharp, or has little loss, is the plasmon at 11.82 eV.", "For light polarised across c, the ε₂ of the transitions between bands is already over 1 at 0.3 eV, the lowest energy that is looked at, so no onset is given. A clear window, in which it stays under 1 just above the plasmon, is looked for only where the plasmon lies under 5 eV.", "At 633 nm, depending on the polarisation, it reflects 51% across c and 45% along c, a contrast of 6 points.", "The absorption of a small sphere of it in water has no strong, clear peak between 0.5 and 5 eV, but rises to 51 μm² per μm³ by 5 eV. The sphere's plasmon needs ε₁ near −3.5 and a small ε₂.", "From 3.18 eV to 4.25 eV, ε₁ is negative for one polarisation and positive for another, and that is the widest of several such stretches. But to count as hyperbolic it has to be larger in size than ε₂ in both, and no such range is 0.05 eV wide. Within that stretch it comes nearest at 3.68 eV, where ε is −1.6 + 9.0i across c and 1.6 + 8.9i along c.", "The remaining notes are on the crystal's structure and ground state.", "Learned potentials relaxed some other structures of this formula and put them higher, and DFT didn't calculate them, so one may still be lower."]}, "run_times": {"this_property": ["r²SCAN single point with independent-particle optics (10 atoms, 294 k-points, 109 empty bands): 45 min on 4 vCPUs (AMD EPYC)."]}}